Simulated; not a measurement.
{"formula": "Hf3Fe2Cu", "space_group": "P4/mmm", "property": "relaxed structure and formation energy", "method": {"name": "r²SCAN", "program": "our DFT code", "known_error": "On magnetic metals in our tests, it missed measured formation enthalpies by 0.08 eV per atom and volumes by 2% on average. Its competing phases and elements may have used any of our builds. Put on one zero, their energies agreed within 0.13 meV per atom in nine of ten, but about one magnetic run in fifty ended in another state."}, "notes": ["A learned potential took the relaxation's first steps, and DFT finished it. No distortion of lower symmetry was looked for, except any that an order of spins or orbitals brings, so the crystal may be unstable against one.", "The values with spin–orbit coupling rest on a further run, with no atom moved and the spins started along c. All the others leave it out. In our tests on six compounds, our DFT code and VASP differed by 0.01 eV per atom on average in the coupling's effect on the formation energy.", "The hull is built from a list of measured and predicted phases of these elements, in the same method. Most of those were relaxed by a learned potential and then loosely by DFT, which in a few left the potential's cell as it was.", "In our tests the cohesive energies of 22 transition metals missed by 0.4 eV per atom on average, and a compound carries its elements' errors in proportion.", "The states at the Fermi level are averaged over about 0.1 eV.", "A label such as Hf1 counts that element's sites, in the structure's order.", "The formation energy is relative to hcp Hf, ferromagnetic bcc Fe and fcc Cu.", "Our list of phases has no other structure of this formula, so none was compared.", "r²SCAN puts the magnetic metals Cr, Fe and Co too low in energy beside many of their compounds, so one that has been made can seem unstable, most of all where that element is among its competing phases. In our tests, the formation energies of CoSb, Co₂P, Zr₂Co, HfCo₂, FeGe, FeSi and Cr₃Si lay about 0.1 to 0.2 eV per atom above measured ones, but those of Pt's alloys with Cr or Fe (CrPt₃, FePt, FePt₃ and Fe₃Pt) lay about as far below.", "r²SCAN can give a metal moments that are too large, or that the real one lacks, and can choose the wrong order."], "caution": "Some of these results are doubtful; see the notes after them.", "structure": {"cell": {"a": 3.168, "c": 9.607}, "sites": [["Hf", "1a", 0, 0, 0], ["Hf", "2g", 0, 0, 0.3233], ["Fe", "2h", 0.5, 0.5, 0.1678], ["Cu", "1d", 0.5, 0.5, 0.5]], "relaxed_in": "r²SCAN", "before_relaxation": {"source": "a calculated one from the Alexandria database", "space_group": "P4/mmm", "cell": {"a": 3.131, "c": 9.773}, "sites": [["Hf", "1a", 0, 0, 0], ["Hf", "2g", 0, 0, 0.3232], ["Fe", "2h", 0.5, 0.5, 0.1627], ["Cu", "1d", 0.5, 0.5, 0.5]]}}, "values": {"formation_energy_eV_per_atom": -0.132, "energy_above_hull_meV_per_atom": 73, "cohesive_energy_eV_per_atom": 5.52, "band_gap_eV": 0.0, "states_at_fermi_level_per_eV_per_atom": 0.68, "unenhanced_sommerfeld_coefficient_mJ_per_K2_per_mol_of_atoms": 1.59, "density_g_per_cm3": 12.24, "volume_Å3_per_atom": 16.07, "magnetic_order": "antiferromagnetic", "kind_of_order_is_decided_in_this_method": false, "net_moment_μB_per_formula_unit": 0.0, "formation_energy_with_spin_orbit_eV_per_atom": -0.143, "band_gap_with_spin_orbit_eV": 0.0, "states_at_fermi_level_with_spin_orbit_per_eV_per_atom": 0.66, "dimensions_of_bonding": 3, "is_polar": false, "nearest_neighbours_Å": {"Hf–Fe": 2.69, "Hf–Cu": 2.81}, "neighbours": {"Hf1": "8 Fe at 2.76 Å and 6 Hf (2 at 3.11 and 4 at 3.17 Å)", "Hf2": "4 Fe at 2.69 Å, 4 Cu at 2.81 Å and 6 Hf (1 at 3.11, 4 at 3.17 and 1 at 3.39 Å)", "Fe": "8 Hf (4 at 2.69 and 4 at 2.76 Å), 5 Fe (4 at 3.17 and 1 at 3.22 Å) and 1 Cu at 3.19 Å", "Cu": "8 Hf at 2.81 Å, 4 Cu at 3.17 Å and 2 Fe at 3.19 Å"}, "lowest_mixture_of_other_formulas": [{"formula": "Hf2Cu", "space_group": "I4/mmm", "share_of_atoms": 0.5, "formation_energy_eV_per_atom": -0.153, "structure_is_from": "the Materials Project"}, {"formula": "HfFe2", "space_group": "Fd-3m", "share_of_atoms": 0.5, "formation_energy_eV_per_atom": -0.256, "structure_is_from": "the Materials Project"}], "energy_above_that_mixture_meV_per_atom": 73}, "notes_on_the_results": {"notes": ["The relaxed crystal is itself among the listed phases, one from Alexandria.", "The magnetic order is undecided, since the lowest states are too close to rank with confidence."]}, "run_times": {"relaxation_and_ground_state": ["The learned potential PET-OMat, first guess at the structure, which DFT may not use (6 atoms): 7 s on 4 vCPUs (Intel Xeon).", "Our DFT code, r²SCAN single point, 21 runs: from 5 s (6 atoms, 324 k-points, light settings) to 31 s (12 atoms, 200 k-points, spin-polarised, light settings) on 4 vCPUs (AMD EPYC), summing to 6.3 min.", "Our DFT code, r²SCAN single point, 4 runs (spin-polarised): from 28 s to 41 s (both of those: 12 atoms, 484 k-points) on 16 vCPUs (AMD EPYC), summing to 2.3 min.", "Our DFT code, r²SCAN relaxation, 11 runs (spin-polarised): from 12 s (6 atoms, 392 k-points, 6 steps) to 60 s (12 atoms, 196 k-points, 7 steps) on 16 vCPUs, summing to 5.7 min.", "Our DFT code, r²SCAN relaxation (6 atoms, 392 k-points, 6 steps): 11 s on 4 vCPUs (AMD EPYC).", "Our DFT code, r²SCAN single point, 4 runs (spin-polarised, light settings): from 21 s (6 atoms, 324 k-points) to 88 s (12 atoms, 192 k-points) on 4 vCPUs (AMD EPYC), summing to 2.9 min.", "Our DFT code, r²SCAN single point with band energies (12 atoms, 484 k-points, bands at 147 k-points, spin-polarised): 54 s on 16 vCPUs (AMD EPYC).", "Our DFT code, r²SCAN single point with density of states (12 atoms, 98 k-points, 784-point k-mesh for the density of states, spin-polarised): 19 s on 16 vCPUs (AMD EPYC).", "Our DFT code, r²SCAN+SOC single point with density of states (12 atoms, 98 k-points, 784-point k-mesh for the density of states): 51 s on 16 vCPUs (AMD EPYC).", "Together these used 3.3 vCPU-hours."]}}